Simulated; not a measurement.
{"what": "The passage of one Au atom through monolayer 1H-MoS₂ with a 21.8° tilt boundary of pentagons and heptagons, with S–S bonds.", "series": ["Metals through monolayer 1H-MoS₂ with a 21.8° tilt boundary of pentagons and heptagons, with S–S bonds (the metal changes)", "Au through openings in monolayer 1H-MoS₂ (the opening changes)"], "method": "Plane-wave PAW DFT in our DFT code, with a smooth cutoff about 450 eV, Gaussian smearing of 0.01 eV, a dipole correction and a search for lower electronic states at each minimum and top. Structures, and every value that names no other method, are from r²SCAN+rVV10 on Γ alone, at its own lattice constant. The values of HSE06+rVV10, rev-vdW-DF2, RPBE are single points at those structures, and not their own minima or saddles. HSE06's rVV10 has our DFT code's own fitted damping. RPBE has no dispersion. Each value under energies includes the change that r²SCAN+rVV10 gave on a Γ-centred 3×3 k-mesh. The periodic cell is neutral, with one guest, and the sheet free-standing, with no substrate, metal film or field. Energies are static, with no zero-point or thermal terms, and with collinear spin and no spin–orbit coupling.", "search": "The learned potential PET-MAD-S 1.6 proposed the structures: it dropped the atom on up to ten spots of each face (or of one, where they're alike) and put it at 16 random places in the sheet, all within 2.6 Å of the defect's middle, and relaxed 1 way through, of which 1 had its minima relaxed in DFT. The minima and tops given here were then relaxed in r²SCAN+rVV10, with every atom free and the cell fixed, the tops by a climbing elastic band. The atom was also dropped into the widest channel in r²SCAN+rVV10 itself. The path is the lowest over all those hops, which may be joined through copies by symmetry. Hops that looked far lower than the highest weren't climbed. No path was tried on which the atom stays behind in place of one of the sheet's, so a lower route may exist.", "lab_check": "The barriers are unchecked, as we found no measured one for a metal's passage through a known opening. Against related measurements, mostly on supported sheets or bulk crystals, r²SCAN+rVV10 missed two of our marks. Taking a top under the free atom's energy plus 0.3 eV as passable, it gave 4 of 5 reported outcomes (3 of them inferred with DFT's help), but not the only one that was blocked, Au at bilayer silica. For K on graphene it gave a binding 46% (0.46 eV) stronger, and a height just over 7% lower, than those on graphite, against marks of 25% and 7%. It met our marks on 6 bond lengths in graphene's holes (1.2% off on average; 4 are EXAFS fits of N-doped carbon powders) and on adatoms' sites and magnetism (5 of 6 right, but not Co's site).", "known_errors": "The search can miss a lower path or minimum. A second one, with other random starts and twice the effort, moved 5 of 58 random cases' barriers by over 0.1 eV: one down by 0.4 eV (53%), and four up by 8 to 14%. Another learned potential led DFT to a barrier over 0.1 eV lower in 2 of 27 (by 4 to 5%), and to such a deeper minimum in 1 of 28 (by 7% of its binding). Cells about twice as large moved 10 barriers by 0.05 eV on average (1.5% of their mean, but 45% of the smallest), and their binding energies by up to 7%, though the cases that depend most on the k-mesh weren't among them. In 4 cases VASP, on the same structures, differed by up to 0.02 eV in the barrier (at most 8%) and up to 0.13 eV in the binding energy (29% of that one).", "definitions": "A minimum counts if the guest has pulled none of the sheet's atoms from its place and lies within 3.4 Å of the defect's axis, or else only where no other was found. A landing is the lowest such one that an atom dropped from that side relaxed into, which can lie within the sheet, or at which the proposed paths stopped at over 2.1 Å from the middle on that side, if the way from there has the same top. A barrier is the path's top over that landing, so it leaves out the energy to get away again afterwards. The binding energy is the free atom's and the empty sheet's, less that of the deepest minimum that counts, which needn't lie on the path. A height is over the sheet's middle plane, as that lies about the atom. The solid metal is fcc Au.", "empty_sheet": {"cell": "Mo40S80", "unstrained_lattice_constant_A": 3.172, "faces_are_alike": true, "widest_straight_channel_radius_to_the_nuclei_A": 2.02, "cell_moment_muB": {"r²SCAN+rVV10": 0.0, "HSE06+rVV10": 0.0, "rev-vdW-DF2": 0.0, "RPBE": 0.0}, "highest_filled_and_lowest_empty_level_from_the_upper_vacuum_eV": {"r²SCAN+rVV10": [-5.43, -5.31], "HSE06+rVV10": [-5.77, -5.17]}, "about": "The cell holds two opposed boundaries, 10.5 Å apart, and its sides were relaxed before the guest came. The second has the other element's like bonds, and the levels can be its."}, "free_atom_moment_muB": {"r²SCAN+rVV10": 1.0, "HSE06+rVV10": 1.0, "rev-vdW-DF2": 1.0, "RPBE": 1.0}, "outcome": "A trap lies on the path, out of which the atom has to climb about 1.1 eV in r²SCAN+rVV10, more than the barrier from above.", "energies": {"barrier_from_above_eV": {"r²SCAN+rVV10": 0.59, "HSE06+rVV10": 0.62, "rev-vdW-DF2": 0.63, "RPBE": 0.94}, "binding_energy_eV": {"r²SCAN+rVV10": 1.91, "HSE06+rVV10": 1.88, "rev-vdW-DF2": 1.6, "RPBE": 0.37}, "top_over_the_free_atom_eV": {"r²SCAN+rVV10": -0.74, "HSE06+rVV10": -0.74, "rev-vdW-DF2": -0.4, "RPBE": 0.56}, "top_over_the_deepest_minimum_eV": {"r²SCAN+rVV10": 1.17, "HSE06+rVV10": 1.14, "rev-vdW-DF2": 1.21, "RPBE": 0.93}, "deepest_minimum_over_the_solid_metal_eV": {"r²SCAN+rVV10": 1.9}, "top_over_the_solid_metal_eV": {"r²SCAN+rVV10": 3.07}, "deepest_minimum_over_an_adatom_on_the_perfect_sheet_eV": {"r²SCAN+rVV10": -0.87, "HSE06+rVV10": -1.08, "rev-vdW-DF2": -0.71, "RPBE": -0.04}, "top_over_an_adatom_on_the_perfect_sheet_eV": {"r²SCAN+rVV10": 0.3, "HSE06+rVV10": 0.06, "rev-vdW-DF2": 0.5, "RPBE": 0.89}}, "agreement": {"barrier_from_above": "The 4 functionals span 0.35 eV (59% of r²SCAN+rVV10's value), and agree on the sign.", "binding_energy": "The 4 functionals span 1.54 eV (81% of r²SCAN+rVV10's value), and agree on the sign.", "top_over_the_free_atom": "The 4 functionals span 1.30 eV (176% of r²SCAN+rVV10's value), and differ in sign."}, "landing_from_above": {"height_A": 3.61, "nearest_neighbours_A": {"S": [2.22]}, "guest_hirshfeld_moment_muB": 0.0, "guest_bader_charge_e": 0.2, "largest_move_of_a_sheet_atom_A": 0.19, "cell_moment_muB": {"r²SCAN+rVV10": 3.0, "HSE06+rVV10": 3.0, "rev-vdW-DF2": 2.75, "RPBE": 2.96}, "about_the_moments": "On the finer k-mesh r²SCAN+rVV10 gives the cell 1.0 μB, so these moments, and the splitting of any levels, come partly from the coarser one.", "highest_filled_and_lowest_empty_level_from_the_upper_vacuum_eV": {"r²SCAN+rVV10": [-5.26, -5.2], "HSE06+rVV10": [-5.52, -5.13]}}, "deepest_minimum": {"height_A": 1.08, "nearest_neighbours_A": {"S": [2.29, 2.29], "Mo": [2.71, 2.71, 2.74]}, "guest_hirshfeld_moment_muB": 0.0, "guest_bader_charge_e": 0.0, "sheet_bonds_opened": ["S–S from 2.07 to 3.09 Å"], "largest_move_of_a_sheet_atom_A": 0.61, "cell_moment_muB": {"r²SCAN+rVV10": 3.0, "HSE06+rVV10": 3.0, "rev-vdW-DF2": 1.0, "RPBE": 2.09}, "about_the_moments": "On the finer k-mesh r²SCAN+rVV10 gives the cell 1.0 μB, so these moments, and the splitting of any levels, come partly from the coarser one.", "highest_filled_and_lowest_empty_level_from_the_upper_vacuum_eV": {"r²SCAN+rVV10": [-5.59, -5.5], "HSE06+rVV10": [-5.94, -5.46]}}, "top_of_the_path": {"height_A": 2.25, "nearest_neighbours_A": {"S": [2.37, 2.37, 2.5, 2.5], "Mo": [2.94]}, "guest_hirshfeld_moment_muB": 0.04, "guest_bader_charge_e": 0.3, "largest_move_of_a_sheet_atom_A": 0.24, "cell_moment_muB": {"r²SCAN+rVV10": 3.0, "HSE06+rVV10": 3.0, "rev-vdW-DF2": 2.88, "RPBE": 2.99}, "about_the_moments": "On the finer k-mesh r²SCAN+rVV10 gives the cell 1.0 μB, so these moments, and the splitting of any levels, come partly from the coarser one.", "highest_filled_and_lowest_empty_level_from_the_upper_vacuum_eV": {"r²SCAN+rVV10": [-5.42, -5.35], "HSE06+rVV10": [-5.71, -5.33]}, "energy_of_bending_the_sheet_alone_eV": 0.72}, "path": {"about": "From above to below, in r²SCAN+rVV10, without the finer mesh. Energies count from the landing from above, and the images' include the smearing's entropy.", "steps": [{"minimum_eV": 0.0, "height_A": 3.61, "nearest_neighbours_A": {"S": [2.22]}}, {"hop": "climbed", "top_eV": 0.17, "images_height_A": [3.61, 3.6, 3.51, 3.32, 3.06], "images_eV": [0.0, 0.02, 0.1, 0.17, 0.1], "images_cell_moment_muB": [3.0, 3.0, 1.0, 1.0, 1.0]}, {"minimum_eV": 0.1, "height_A": 3.06, "nearest_neighbours_A": {"S": [2.4, 2.4]}}, {"hop": "climbed", "top_eV": 0.59, "images_height_A": [3.06, 2.85, 2.25, 1.67, 1.19, 1.08], "images_eV": [0.1, 0.22, 0.59, 0.01, -0.5, -0.56], "images_cell_moment_muB": [1.0, 1.0, 1.0, 1.0, 3.0, 3.0]}, {"minimum_eV": -0.56, "height_A": 1.08, "nearest_neighbours_A": {"S": [2.29, 2.29], "Mo": [2.71, 2.71, 2.74]}}, {"hop": "climbed", "top_eV": 0.1, "images_height_A": [1.08, 0.51, 0.2, 0.07, 0.0], "images_eV": [-0.56, 0.1, -0.03, -0.06, -0.05], "images_cell_moment_muB": [3.0, 3.0, 3.0, 1.0, 1.0]}, {"minimum_eV": -0.05, "height_A": 0.0, "nearest_neighbours_A": {"S": [2.33, 2.33, 2.34, 2.34], "Mo": [2.71, 2.71, 2.88, 2.88, 3.07]}}, {"hop": "a copy of another by symmetry", "top_eV": 0.1, "images_height_A": [-0.0, -0.07, -0.2, -0.51, -1.08], "images_eV": [-0.05, -0.06, -0.03, 0.1, -0.56], "images_cell_moment_muB": [1.0, 1.0, 3.0, 3.0, 3.0]}, {"minimum_eV": -0.56, "height_A": -1.08, "nearest_neighbours_A": {"S": [2.29, 2.29], "Mo": [2.71, 2.71, 2.74]}}, {"hop": "a copy of another by symmetry", "top_eV": 0.59, "images_height_A": [-1.08, -1.19, -1.67, -2.25, -2.85, -3.06], "images_eV": [-0.56, -0.5, 0.01, 0.59, 0.22, 0.1], "images_cell_moment_muB": [3.0, 3.0, 1.0, 1.0, 1.0, 1.0]}, {"minimum_eV": 0.1, "height_A": -3.06, "nearest_neighbours_A": {"S": [2.4, 2.4]}}, {"hop": "a copy of another by symmetry", "top_eV": 0.17, "images_height_A": [-3.06, -3.32, -3.51, -3.6, -3.61], "images_eV": [0.1, 0.17, 0.1, 0.02, 0.0], "images_cell_moment_muB": [1.0, 1.0, 1.0, 3.0, 3.0]}, {"minimum_eV": 0.0, "height_A": -3.61, "nearest_neighbours_A": {"S": [2.22]}}], "crosses_this_far_from_the_axis_A": 1.2}, "structures": {"about": "Cartesian positions in Å, from r²SCAN+rVV10, of the guest and of 24 of the sheet's atoms about its way.", "cell": [[16.932, 0.0, 0.0], [0.0, 20.971, 0.0], [0.0, 0.0, 17.0]], "empty": ["Mo -0.55 2.23 0.00", "S -1.19 3.98 1.54", "S -1.19 3.98 -1.54", "S -1.87 1.04 1.67", "S -1.87 1.04 -1.67", "S 1.22 1.80 1.53", "S 1.22 1.80 -1.53", "Mo 2.41 3.28 0.00", "Mo -0.55 -2.23 0.00", "S 1.22 -1.80 1.53", "S 1.22 -1.80 -1.53", "S -1.87 -1.04 1.67", "S -1.87 -1.04 -1.67", "S -1.19 -3.98 1.54", "S -1.19 -3.98 -1.54", "S -4.79 0.00 1.56", "S -4.79 0.00 -1.56", "Mo 2.41 -3.28 0.00", "Mo -3.67 1.41 0.00", "Mo 4.80 1.41 0.00", "Mo 1.90 0.00 0.00", "S 3.68 0.00 1.56", "S 3.68 0.00 -1.56", "Mo -3.67 -1.41 0.00"], "landing_from_above": ["Au 1.19 -1.87 3.58", "Mo -0.52 2.27 0.00", "S -1.17 4.00 1.55", "S -1.17 4.00 -1.55", "S -1.79 1.01 1.63", "S -1.78 1.01 -1.63", "S 1.27 1.85 1.53", "S 1.28 1.85 -1.53", "Mo 2.44 3.33 0.01", "Mo -0.67 -2.38 -0.01", "S 1.18 -1.72 1.36", "S 1.18 -1.72 -1.45", "S -1.87 -1.09 1.64", "S -1.88 -1.09 -1.65", "S -1.24 -4.08 1.57", "S -1.25 -4.08 -1.58", "S -4.74 0.00 1.58", "S -4.74 0.00 -1.58", "Mo 2.41 -3.30 -0.01", "Mo -3.62 1.40 0.00", "Mo 4.84 1.43 0.01", "Mo 2.01 0.14 0.00", "S 3.74 0.04 1.59", "S 3.74 0.04 -1.58", "Mo -3.68 -1.43 0.00"], "deepest_minimum": ["Au -0.43 0.00 1.31", "Mo -0.61 2.48 0.22", "S -1.20 4.29 1.63", "S -1.20 4.04 -1.50", "S -1.99 1.54 1.98", "S -1.80 1.07 -1.37", "S 1.34 1.92 1.70", "S 1.20 1.77 -1.29", "Mo 2.44 3.34 0.07", "Mo -0.61 -2.48 0.22", "S 1.34 -1.92 1.70", "S 1.20 -1.77 -1.29", "S -1.99 -1.54 1.98", "S -1.80 -1.07 -1.37", "S -1.20 -4.29 1.63", "S -1.20 -4.04 -1.49", "S -4.74 0.00 1.73", "S -4.68 0.00 -1.41", "Mo 2.44 -3.34 0.08", "Mo -3.67 1.46 0.18", "Mo 4.83 1.42 0.09", "Mo 2.08 0.00 0.22", "S 3.83 0.00 1.75", "S 3.71 0.00 -1.46", "Mo -3.67 -1.46 0.18"], "top_of_the_path": ["Au 0.15 0.00 2.39", "Mo -0.59 2.32 0.15", "S -1.22 4.10 1.63", "S -1.18 3.98 -1.47", "S -1.99 1.15 1.81", "S -1.81 1.05 -1.51", "S 1.31 1.95 1.68", "S 1.21 1.77 -1.36", "Mo 2.44 3.33 0.04", "Mo -0.59 -2.32 0.15", "S 1.31 -1.95 1.68", "S 1.21 -1.76 -1.36", "S -1.99 -1.15 1.81", "S -1.81 -1.05 -1.51", "S -1.22 -4.10 1.63", "S -1.18 -3.98 -1.47", "S -4.80 0.00 1.59", "S -4.74 0.00 -1.57", "Mo 2.44 -3.33 0.04", "Mo -3.69 1.42 0.04", "Mo 4.82 1.42 0.02", "Mo 2.03 0.00 0.12", "S 3.79 0.00 1.65", "S 3.69 0.00 -1.53", "Mo -3.69 -1.42 0.04"]}, "run_times": ["relaxation with r²SCAN+rVV10 in our DFT code (3 atoms): 6 s on 8 vCPUs (AMD EPYC).", "starting structures, relaxed by the learned potential PET-MAD-S 1.6 (120 atoms): 83 s on 4 vCPUs (AMD EPYC).", "relaxation with r²SCAN+rVV10 in our DFT code (120 atoms): 51 s on 16 vCPUs (AMD EPYC).", "r²SCAN+rVV10 relaxations in our DFT code, with searches for lower electronic states, 8 runs (120 to 121 atoms): 254 to 850 s each on 16 vCPUs (AMD EPYC).", "a search for resting places and paths, by the learned potential PET-MAD-S 1.6 (121 atoms): 650 s on 8 vCPUs (AMD EPYC).", "r²SCAN+rVV10 climbing elastic band in our DFT code, with a search for lower electronic states at its top, 3 runs (121 atoms): 2,615 to 2,932 s each on 16 vCPUs (AMD EPYC, Intel Xeon).", "single points in our DFT code, with searches for lower electronic states, by r²SCAN+rVV10, rev-vdW-DF2, RPBE, 5 runs (1 to 121 atoms): 32 to 5,958 s each on 16 vCPUs (AMD EPYC, Intel Xeon).", "HSE06+rVV10 single point in our DFT code, started from r²SCAN+rVV10's, with searches for lower electronic states, 5 runs (1 to 121 atoms): 14 to 192 s each on one H200.", "single points in our DFT code, with searches for lower electronic states, by r²SCAN+rVV10 (120 atoms): 605 s on 16 vCPUs (Intel Xeon).", "r²SCAN+rVV10 relaxation of the solid metal in our DFT code (1 atoms): 7 s on 8 vCPUs (AMD EPYC)."]}